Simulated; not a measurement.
{"formula": "RaAu2F12", "space_group": "P-4m2", "property": "electric field gradients and quadrupole couplings", "method": {"name": "r²SCAN+rVV10", "program": "dft", "known_error": "These runs use's own PAW data, which differ from the ground state's."}, "notes": ["The gradients are for atoms at rest. Vzz is the tensor's principal value of largest size. A coupling is the size of eQVzz/h, for the isotope's tabulated quadrupole moment Q (Stone, IAEA, INDC(NDS)-0833, 2021). A site's number counts its element's sites in the structure's order.", "Spin–orbit coupling is left out, which can move the gradients at and beside Au. In our tests it moved some heavy elements' by next to nothing, and Bi's in Bi₂Se₃ by over half.", "We haven't compared a gradient at Ra with measurement, so the known error doesn't cover it.", "The remaining notes are on the crystal's structure and ground state.", "Rough estimates, from structures that learned potentials relaxed, put some other structures of this formula higher, and DFT didn't calculate them.", "Nearly all the compounds of Ra from which the hull is built are copies of like elements' compounds, so a missing competing phase is likelier than usual.", "In our tests on compounds of Rh, Ir, Pd, Pt or Au with oxygen or a halogen, the gap in r²SCAN+rVV10 was typically 30 to 50% narrower than HSE06's, which may itself be too wide."], "structure": {"cell": {"a": 6.309, "c": 6.537}, "sites": [["Ra", "1a", 0, 0, 0], ["Au", "2g", 0, 0.5, 0.2917], ["F", "2g", 0, 0.5, -0.0033], ["F", "2g", 0, 0.5, 0.5809], ["F", "8l", 0.206, 0.2779, 0.2835]], "relaxed_in": "r²SCAN+rVV10", "starting_structure": "a guess, made by putting other elements into another crystal's structure, with its cell estimated from like compounds, by learned potentials and a fit to DFT's volumes"}, "values": {"sites": {"Ra": {"Vzz_1e21_V_per_m2": -6.38, "asymmetry": 0.0}, "Au": {"Vzz_1e21_V_per_m2": -3.5, "asymmetry": 0.46, "Vzz_axis": "along c (towards a neighbouring F)", "isotope": "197Au", "quadrupole_coupling_size_MHz": 46.3, "highest_NQR_line_MHz": 24.0}, "F1": {"Vzz_1e21_V_per_m2": 25.7, "asymmetry": 0.17}, "F2": {"Vzz_1e21_V_per_m2": 32.9, "asymmetry": 0.02}, "F3": {"Vzz_1e21_V_per_m2": 28.3, "asymmetry": 0.07}}}, "ground_state": {"method": "r²SCAN+rVV10", "program": "dft", "energy_above_hull_meV_per_atom": 0, "magnetic_order": "none"}, "notes_on_the_results": {"notes": ["By Löwdin's projections in the DFT code, Au's d orbitals hold 8.25 electrons, and dxy + dx²−y² − (dxz + dyz)/2 − dz² is −0.01, with z along the axis of Vzz. These counts move charge from anions to cations, so they compare only between sites with like neighbours, and to about 0.03 electron. A positive imbalance makes Vzz more positive, but uneven p orbitals, which aren't counted, often outweigh it.", "The gradient at Au is less sure than the known error says. Those of linear gold(I) were 11 to 38% too small, and those of square-planar gold(III) up to 1.9 mm/s off, most of all where the measured one is near zero."]}, "run_times": {"this_property": ["r²SCAN+rVV10 single point with electric field gradients (15 atoms, 150 k-points): 26 s on 4 vCPUs (Intel Xeon).", "r²SCAN+rVV10 single point (15 atoms, 150 k-points): 52 s on 4 vCPUs (Intel Xeon).", "Together these used 5.2 vCPU-minutes."]}}